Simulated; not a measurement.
{"formula": "Ti4O5", "space_group": "I4/m", "property": "vacancy", "of": {"defect": "Ti vacancy", "charge": 0}, "method": {"name": "r²SCAN+U (U = 1.4 eV on Ti) supercell, relaxed in a fixed cell", "program": "dft", "known_error": ""}, "notes": ["Those differ slightly, which adds to the error of any difference between the runs, and can by itself fail a check.", "It is in an antiferromagnetic supercell of 90 atoms that repeats every 10.5 Å.", "With a U, the energy of elemental Ti has a shift that is fitted to measured formation enthalpies.", "Only the neutral defect was calculated, though in a crystal with a gap a charged one may cost less.", "The remaining notes are on the crystal's structure and ground state.", "r²SCAN+U can choose the wrong magnetic order, or give one to a crystal that really has none.", "A U can give moments to a compound with one d electron that really has none, as it does the metal SrVO₃, and VO₂, whose ions really pair."], "caution": "Some of these results are doubtful; see the notes after them.", "structure": {"cell": {"a": 6.704, "c": 4.228}, "sites": [["Ti", "8h", 0.1054, 0.2852, 0], ["O", "2a", 0, 0, 0], ["O", "8h", 0.187, 0.59, 0]], "relaxed_in": "r²SCAN+U (U = 1.4 eV on Ti)", "starting_structure": "a calculated one from the Materials Project"}, "values": {"formation_energy_with_its_atom_put_in_its_element_eV": 1.06, "element_as": "Ti's fitted energy", "change_of_net_moment_muB": 2.0}, "ground_state": {"method": "r²SCAN+U", "program": "dft", "energy_above_hull_meV_per_atom": 10, "magnetic_order": "antiferromagnetic"}, "notes_on_the_results": {"notes": ["A magnetic order or a slight distortion makes its Ti atoms unlike, and this is the cheapest that was calculated.", "Relaxing moves the nearest atoms: 6 O by 0.08 Å outwards on average.", "The crystal's gap in r²SCAN+U is 0.57 eV, and the vacancy leaves no level deep in it, and no free electrons or holes.", "If Ti's charge in the crystal is +3, as was assumed, its vacancy leaves three holes. A U can hold them on single atoms, so relaxations were started with them on chosen atoms, and with none chosen. In the lowest, they go mainly to 1 Ti at 2.8 Å, 1 Ti at 2.9 Å, 1 Ti at 3.1 Å, 1 Ti at 5.0 Å and 1 Ti at 5.1 Å from the empty site. The moment within those atoms' spheres is 0.5 to 0.7 μB, against 0.8 to 0.9 in the crystal. Of the four starts, one ended in that state. The start on 1 Ti at 2.8 Å and 2 Ti at 2.9 Å ended with them on 1 Ti at 2.9 Å, 1 Ti at 3.0 Å, 1 Ti at 3.2 Å, 1 Ti at 4.1 Å and 1 Ti at 5.0 Å, 0.25 eV higher. The start on 1 Ti at 2.8 Å, 1 Ti at 4.2 Å and 1 Ti at 4.3 Å ended with them on 1 Ti at 3.0 Å, 1 Ti at 3.1 Å, 1 Ti at 4.1 Å and 1 Ti at 5.1 Å, 0.24 eV higher, and with a net moment of 4.0 μB in the cell against the lowest's 2.0. The start with none chosen ended with them on 1 Ti at 2.8 Å, 2 Ti at 2.9 Å and 2 Ti at 5.0 Å, 0.17 eV higher, and with a net moment of 0.0 μB in the cell against the lowest's 2.0. No start put a lone hole on a single anion. Other placements may be lower.", "A learned potential (PET-OMat) gave DFT its first guesses, and found no other low minimum by pushing the atoms around this vacancy. Five further starting structures for DFT, on one of the sites, had a new bond or two between the vacancy's anions, or one anion moved into the empty site. One of the first kind gave the lowest form, though those anions moved apart again. Such a starting structure might lower another site too. Also relaxed: Ti from its first guess, 0.08 eV higher (its largest move is O's 0.25 Å); another Ti, 0.10 eV higher (its largest move is Ti's 0.17 Å); Ti from a starting structure with bonded anions, 0.16 eV higher (its largest move is O's 0.23 Å).", "The crystal lies above a mixture that has elemental Ti, so Ti's chemical potential in it may be above the element's, which would raise the energy by as much.", "The remaining notes are on the crystal's structure and ground state.", "The lowest calculated mixture of competing phases rests on the fitted energy of Ti, with which that metal's compounds are usually off by 0.1 eV for each of its atoms, and seldom by over 0.3. Alloys and other metal-rich compounds of Ti are left out in r²SCAN+U, and one of them might lower the mixture.", "In its magnetic order, a distortion strains the crystal by up to 1.7% and shifts atoms by up to 0.03 Å, which is averaged out in the structure that is given."]}, "run_times": {"this_property": ["The learned potential PET-OMat, relaxations of a supercell with a vacancy (89 atoms, 2 defect positions): 65 s on 16 vCPUs (AMD EPYC).", "r²SCAN+U relaxation in a fixed cell, 16 runs (89 atoms, 12 k-points, spin-polarised): from 5.1 min (6 steps) to 20 min (25 steps) on 16 vCPUs (AMD EPYC), summing to 3.2 h.", "r²SCAN+U single point (9 atoms, 120 k-points, spin-polarised): 20 s on 4 vCPUs (AMD EPYC).", "r²SCAN+U single point (9 atoms, 480 k-points, spin-polarised): 30 s on 16 vCPUs (AMD EPYC).", "r²SCAN+U relaxation in a fixed cell, 2 runs (89 atoms, 12 k-points, spin-polarised): 45 min (9 steps) and 72 min (15 steps) on 16 vCPUs (AMD EPYC).", "r²SCAN+U relaxation in a fixed cell (89 atoms, 12 k-points, spin-polarised, 14 steps): 3.2 h on 32 vCPUs (AMD EPYC).", "r²SCAN+U relaxation in a fixed cell, 10 runs (12 k-points, spin-polarised): from 2.5 min (90 atoms, 5 steps) to 25 min (89 atoms, 31 steps) on 16 vCPUs (AMD EPYC), summing to 2.5 h.", "r²SCAN+U relaxation in a fixed cell, with its SCF unconverged (89 atoms, 12 k-points, spin-polarised, 1 step): 32 min on 16 vCPUs (AMD EPYC).", "r²SCAN+U single point, 6 runs (89 atoms, 48 k-points, spin-polarised): 5.5 to 9.5 min each on 16 vCPUs (AMD EPYC), summing to 42 min.", "Together these used 246 vCPU-hours.", "Its runs, timed or not, include those on the perfect crystal, but not any shared ones behind its element's energy."]}}